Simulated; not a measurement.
{"formula": "RbCu2VS4", "space_group": "Ama2", "property": "point defect", "of": {"defect": "Mo on V's site"}, "method": {"name": "r²SCAN supercell at one k-point, searched from several starting structures in PBEsol, corrected for its size, and set against HSE06's band edges", "program": "VASP 6.6.1, with our DFT code for the band edges and the permittivity, and pydefect 0.10.1 for the correction"}, "notes": ["Charges from +1 to −1 were calculated, in a supercell of 64 atoms whose images lie 12.1 Å apart. There, at one mean-value k-point, away from Γ, VASP relaxed eleven defect structures with PBEsol, and then, with r²SCAN, the best at each charge that the defect held. A relaxation stops, often at its first step in the second functional, once it is predicted to gain under 4 meV more in the first or 8 meV in the second, and that gain is counted. One that runs out of steps may have up to 50 meV left. The size correction (after Kumagai and Oba) uses a static permittivity of 7.5 to 8.7 by axis.", "Only the nearest neighbours are listed, so longer bonds may be left out.", "The remaining notes are on the crystal's structure and ground state.", "r²SCAN puts Cu's and Ag's filled d levels too high, so such a compound's gap is typically 0.6 to 1.1 eV too narrow, and can close."], "caution": "Some of these results are doubtful; see the notes after them.", "values": {"host_band_gap_eV": 2.15, "stable_charges": [1, 0], "further_charges_may_be_stable": true, "transition_levels": [{"charges": "+1/0", "above_valence_band_eV": 1.28, "below_conduction_band_eV": 0.86}], "formation_energy_with_fermi_level_at_valence_band_top_eV": {"+1": -0.87, "0": 0.41}, "formation_energy_with_fermi_level_in_mid_gap_eV": 0.2, "growth_for_these_energies": {"favours_the_defect": "most", "chemical_potentials_from_elements_at_0_K_eV": {"Mo": -1.71, "V": -3.17}, "in_equilibrium_with": ["solid MoS₂ from the Materials Project", "solid RbCu₂S₂ (structure by analogy)"]}, "unpaired_electrons": {"+1": 0, "0": 1}, "capture_of_a_carrier": {"charge_before": 0, "captures": "hole", "zero_phonon_line_eV": 1.28, "relaxation_energy_eV": 0.24, "mean_phonon_energy_meV": 40, "huang_rhys_factor": 6.0, "classical_barrier_to_nonradiative_capture_eV": 1.16, "emission_peak_if_radiative_eV": 1.05, "emission_width_at_300_K_eV": 0.28}}, "structure": {"cell": {"a": 7.404, "b": 18.397, "c": 5.391}, "sites": [["Rb", "4b", 0.25, 0.1826, 0], ["Cu", "4a", 0, 0, 0.2629], ["Cu", "4b", 0.25, 0.396, 0.2464], ["V", "4b", 0.25, 0.3934, 0.7468], ["S", "4b", 0.25, 0.2991, 0.5096], ["S", "4b", 0.25, 0.4927, 0.5137], ["S", "8c", 0.0095, 0.3942, 0.9814]], "relaxed_in": "r²SCAN", "starting_structure": "a measured one from the Crystallography Open Database"}, "ground_state": {"method": "r²SCAN", "program": "our DFT code", "energy_above_hull_meV_per_atom": 0, "magnetic_order": "none"}, "notes_on_the_results": {"notes": ["Aligned by the mean electrostatic potential, HSE06's valence-band top lies 0.53 eV below r²SCAN's, and its conduction-band bottom 0.34 eV above r²SCAN's, whose gap is 1.28 eV with the supercell's settings. Unless it is said below, a deep level stays put while those edges move, so its depth changes by that edge's shift.", "At a charge of +1, it has 4 S at 2.20 to 2.27 Å, where V had 4 S at 2.15 to 2.22 Å. At a charge of 0, with one unpaired electron and 67% of the atoms' spin on one Mo, it has 4 S at 2.25 to 2.30 Å and 2 Cu at 2.71 Å, where V had 4 S at 2.15 to 2.22 Å and 2 Cu at 2.70 Å.", "At a charge of 0 the defect can capture a hole from the valence-band top, which frees 1.28 eV. The atoms then move, by 2.5 amu^½ Å in mass-weighted distance, and give 0.24 eV to phonons, so the emission peaks at 1.05 eV. Of that relaxation, 0.10 eV is the correction for the cell's size, mostly for the ions' polarisation beyond it. The motion and its forces are only those within the cell. By the forces that set off that motion, the phonons' mean energy is 40 meV, and so the Huang–Rhys factor is 6.0. That makes the band 0.23 eV wide at half its height in the cold, and 0.28 eV at 300 K. The two states' parabolas cross 1.2 eV up, which is the classical barrier to capture without light. Any error in HSE06's gap passes into these energies. Stiff modes rule the phonons' mean energy, so the Huang–Rhys factor is a lower bound. This isn't the light of a transition within Mo's own d or f shells, which wasn't calculated. In our tests in GaN, this method's emission peaks were 0.15 to 0.9 eV too low.", "Where Mo has a partly filled d or f shell, its levels are less sure, since r²SCAN misplaces such a shell. At a charge of −1 the extra electrons spread widely from each of the search's usual starting structures that settled in PBEsol, whose conduction band lies too low. So four distorted starting structures were relaxed again at a k-point where that band lies 0.07 eV higher. None gave a settled structure with those electrons localised in the gap. A DX centre isn't ruled out.", "With the Fermi level less than 0.87 eV above the valence-band top its energy is below zero, so it would form until it had pushed the Fermi level back."], "on_the_method": {"known_error": "Twenty donors' levels were 0.15 eV from measured ones on average, but the seven deeper than 0.1 eV were 0.4 off and the worst 1.4; formation energies were 0.5 eV off for Schottky and Frenkel pairs, nearly all in halides, and a like calculation of neutral oxygen vacancies was 0.8 eV off."}}, "run_times": {"this_property": ["Our DFT code, r²SCAN single point (16 atoms, 36 k-points): 36 s on 4 vCPUs (Intel Xeon Platinum 8259CL).", "Our DFT code, HSE06 single point with band energies (16 atoms, 48 k-points, bands at 1 k-point): 4.1 min on 16 vCPUs (AMD EPYC).", "Our DFT code, r²SCAN single point with band energies (16 atoms, 48 k-points, bands at 4 k-points): 18 s on 4 vCPUs (AMD EPYC).", "Our DFT code, r²SCAN DFPT Γ-point phonons, permittivity and Born charges with their ground state (16 atoms, 72 k-points, further k-points of its own for the field's response): 4.0 min on 4 vCPUs (AMD EPYC 9R45).", "pydefect, finite-size charge corrections, 13 runs: 2 to 3 s each on 4 vCPUs (AMD EPYC), summing to 33 s.", "Its runs, timed or not, include those on the perfect crystal, and any on an element, but not those behind its hull of competing phases."]}}